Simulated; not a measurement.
{"material": "amorphous Hf₆₇Si₂₅La₈ oxide", "family": "amorphous high-κ oxides", "design": {"base": "Hf", "second": "La", "second_percent": 8, "third": "Si", "third_percent": 25, "fourth": null, "fourth_percent": 0, "nitrogen": 0}, "nominal_atomic_percent": {"Hf": 22.64, "La": 2.7, "O": 66.22, "Si": 8.45}, "method": "One cell of this glass, which learned potentials quenched from the melt and DFT then relaxed. One cell's values scatter about the glass's. Springs kept the hot anions from pairing. So fast a quench leaves more disorder than a real glass has, and the composition may really crystallise or unmix. VASP then calculated the cells in r²SCAN+rVV10 at one k-point, without spin. A cell counts as relaxed if no force is over 0.15 eV/Å. A learned potential proposes how the ions follow a strain or a field, and directions in which it slides are pinned. That can leave one cell's modulus a fifth too high. The moduli are Voigt's averages, an upper bound. Neighbours are counted within 1.32 times the cation's usual distance to its three nearest anions, and their means are over the cations. The mean bond length averages each kind of bond's median. The formation energy is from the elements' crystals and molecules, whose runs had their own cutoff and k-meshes, with no correction. The electrons' responses are plain r²SCAN's. The spectrum is of independent electrons on a finer mesh, with the empty bands raised by HSE06's shift. Tauc's line is fitted where α is 30,000 to 200,000 per cm, and no gap is given where it ends well below the cells' lowest transitions. The index is at 633 nm, from ε∞ in a finite field, with that spectrum's dispersion.", "check_against_measurements": {"summary": "Against measurements on dense films and bulk glasses of oxides and oxynitrides, this method's mean error, and its root-mean-square error in a change, were: density 1% low and 5% (45 cases); Young's modulus 18% low and 21% (29 cases); index 1% high and 3% (34 cases); dielectric constant κ 3% low and 37% (76 cases); Tauc gap 13% low and 23% (31 cases, and 1 with no value). Over amorphous materials of all sorts, they were 1% high and 2% for 50 bond lengths, and 1% high and 13% for 53 coordination numbers. No formation energy or thermal conductivity was compared.", "properties": {"density": {"bar": "met", "least_change_taken_as_resolved": "12%"}, "Young's modulus": {"bar": "missed, with an error in a change of 21% (23% among films), against a bar of 11% and 64% for predicting no change", "least_change_taken_as_resolved": "26%"}, "refractive index": {"bar": "missed, with an error in a change of 4.1% among films, against a bar of 3.5% and 19% for predicting no change", "least_change_taken_as_resolved": "7%"}, "dielectric constant κ": {"bar": "missed, with an error in a change of 37% (45% among films), against a bar of 15% and 90% for predicting no change", "least_change_taken_as_resolved": "57%"}, "Tauc gap": {"bar": "missed, with an error in a change of 23%, against a bar of 9% and 39% for predicting no change", "least_change_taken_as_resolved": "26%"}, "mean bond length": {"bar": "missed, with an error in a change of 2.7% among films, against a bar of 2% and 22% for predicting no change", "least_change_taken_as_resolved": "4%"}, "mean coordination number": {"bar": "missed, with an error in a change of 13% (15% among films), against a bar of 10% and 69% for predicting no change", "least_change_taken_as_resolved": "17%"}}}, "atoms_in_the_cell": {"Hf": 23, "La": 2, "O": 67, "Si": 9}, "density_g_per_cm3": 7.453, "mean_coordination": 5.853, "mean_bond_length_angstrom": 2.051, "formation_energy_ev_per_atom": -3.523, "static_dielectric_constant": 16.733, "refractive_index": 1.943, "tauc_gap_ev": 5.816, "electronic_dielectric_constant": 3.683, "hse06_gap_between_levels_at_gamma_ev": 5.405, "failures": ["It gave no elastic constants. They came out unstable, which this method's noise can cause."], "structure_from_the_learned_potential": {"cubic_cell_side_angstrom": 10.845, "positions_angstrom": {"Hf": [[9.22, 6.574, 5.919], [9.61, 1.159, 8.114], [9.408, 8.795, 8.781], [6.376, 2.957, 2.782], [2.054, 1.481, 0.963], [7.474, 10.172, 6.276], [3.722, 10.056, 10.427], [1.894, 3.072, 3.719], [7.198, 6.359, 9.296], [1.613, 4.724, 0.128], [0.103, 3.637, 6.318], [4.157, 3.82, 6.014], [2.008, 0.129, 4.97], [7.115, 6.436, 2.37], [1.804, 9.337, 8.062], [9.364, 4.167, 3.319], [9.837, 7.439, 1.082], [2.338, 1.935, 8.268], [7.337, 2.494, 6.072], [8.794, 1.166, 0.731], [2.743, 7.681, 1.121], [9.729, 1.061, 3.879], [6.722, 0.196, 9.336]], "La": [[2.226, 6.597, 4.905], [6.234, 9.808, 2.202]], "O": [[9.308, 8.838, 6.156], [6.986, 0.199, 0.471], [2.045, 3.429, 1.741], [1.803, 5.524, 9.11], [9.215, 5.868, 2.201], [1.974, 1.108, 3.007], [0.954, 6.619, 0.836], [3.859, 0.882, 0.695], [3.239, 4.457, 4.315], [5.461, 7.011, 8.561], [6.213, 6.122, 0.55], [2.172, 0.224, 9.431], [8.031, 4.647, 9.749], [9.381, 2.414, 9.777], [3.189, 8.002, 7.195], [5.79, 3.265, 4.89], [10.347, 2.546, 2.658], [10.606, 8.935, 2.093], [8.86, 10.813, 9.695], [10.694, 10.22, 7.986], [4.508, 8.74, 0.921], [2.05, 2.831, 10.132], [5.952, 0.75, 5.769], [8.579, 7.484, 10.226], [7.507, 1.046, 7.637], [8.667, 0.19, 2.479], [2.585, 8.505, 9.75], [4.2, 2.747, 7.955], [6.884, 9.359, 4.523], [5.602, 7.4, 3.376], [10.273, 4.763, 8.453], [10.601, 7.431, 4.602], [2.386, 0.278, 6.95], [1.998, 9.769, 1.085], [5.583, 7.963, 6.155], [0.504, 5.764, 6.589], [1.305, 9.039, 5.909], [6.347, 3.769, 7.41], [4.221, 5.77, 6.493], [2.165, 3.519, 6.656], [0.609, 1.921, 5.091], [8.405, 6.828, 7.731], [10.472, 4.433, 0.145], [6.169, 2.095, 9.619], [9.141, 2.834, 6.932], [0.498, 4.438, 4.228], [10.606, 8.978, 10.501], [0.233, 7.582, 8.297], [3.524, 1.879, 4.999], [8.211, 2.496, 4.172], [0.436, 2.201, 7.862], [7.298, 4.677, 3.24], [9.181, 4.702, 5.326], [5.011, 10.214, 8.98], [7.63, 6.875, 4.738], [5.129, 3.917, 1.564], [0.054, 10.254, 4.296], [3.515, 5.753, 0.559], [5.522, 1.119, 3.214], [7.53, 9.365, 8.107], [2.633, 7.544, 3.012], [5.184, 4.516, 9.72], [8.878, 0.562, 5.713], [7.97, 8.126, 1.865], [3.876, 10.303, 4.501], [7.854, 2.734, 1.474], [0.068, 0.575, 0.783]], "Si": [[0.391, 9.822, 0.905], [4.578, 7.192, 7.236], [0.572, 5.978, 8.222], [5.553, 3.253, 8.746], [4.757, 0.82, 4.624], [10.671, 8.931, 5.209], [4.975, 5.02, 0.415], [9.513, 4.044, 9.762], [6.331, 7.843, 4.748]]}}, "structure_relaxed_by_dft": {"cubic_cell_side_angstrom": 10.834, "positions_angstrom": {"Hf": [[9.191, 6.556, 5.919], [9.615, 1.156, 8.121], [9.383, 8.78, 8.78], [6.385, 2.951, 2.777], [2.058, 1.468, 0.952], [7.45, 10.15, 6.283], [3.728, 10.056, 10.405], [1.855, 3.056, 3.7], [7.174, 6.345, 9.301], [1.629, 4.716, 0.131], [0.104, 3.63, 6.323], [4.148, 3.815, 5.978], [1.998, 0.121, 4.963], [7.123, 6.435, 2.394], [1.796, 9.333, 8.058], [9.344, 4.158, 3.311], [9.828, 7.44, 1.088], [2.35, 1.938, 8.251], [7.344, 2.479, 6.058], [8.785, 1.167, 0.721], [2.74, 7.678, 1.107], [9.727, 1.06, 3.881], [6.714, 0.199, 9.322]], "La": [[2.202, 6.573, 4.892], [6.216, 9.8, 2.196]], "O": [[9.286, 8.822, 6.164], [6.968, 0.221, 0.476], [2.046, 3.425, 1.732], [1.802, 5.498, 9.094], [9.203, 5.869, 2.214], [1.971, 1.09, 3.002], [0.963, 6.61, 0.826], [3.873, 0.881, 0.7], [3.216, 4.447, 4.298], [5.443, 7.013, 8.558], [6.219, 6.126, 0.563], [2.171, 0.227, 9.425], [8.017, 4.635, 9.749], [9.388, 2.412, 9.779], [3.168, 7.988, 7.195], [5.787, 3.246, 4.87], [10.402, 2.552, 2.692], [10.613, 8.936, 2.092], [8.845, 10.796, 9.689], [10.674, 10.207, 7.978], [4.514, 8.731, 0.898], [2.062, 2.824, 10.119], [5.942, 0.758, 5.779], [8.579, 7.46, 10.219], [7.516, 1.031, 7.63], [8.679, 0.196, 2.465], [2.578, 8.498, 9.749], [4.205, 2.776, 7.941], [6.866, 9.362, 4.516], [5.585, 7.408, 3.361], [10.258, 4.745, 8.443], [10.573, 7.412, 4.598], [2.382, 0.277, 6.946], [2.004, 9.783, 1.066], [5.57, 7.963, 6.154], [0.488, 5.759, 6.586], [1.292, 9.02, 5.911], [6.382, 3.768, 7.399], [4.217, 5.763, 6.475], [2.163, 3.507, 6.643], [0.613, 1.895, 5.097], [8.379, 6.805, 7.727], [10.469, 4.441, 0.156], [6.178, 2.101, 9.603], [9.148, 2.801, 6.914], [0.487, 4.437, 4.246], [10.594, 8.971, 10.489], [0.225, 7.571, 8.302], [3.517, 1.878, 4.993], [8.213, 2.489, 4.153], [0.446, 2.203, 7.869], [7.282, 4.669, 3.252], [9.148, 4.684, 5.324], [4.989, 10.24, 8.931], [7.608, 6.873, 4.727], [5.141, 3.899, 1.543], [0.042, 10.237, 4.299], [3.522, 5.751, 0.558], [5.532, 1.113, 3.221], [7.506, 9.345, 8.12], [2.614, 7.567, 3.005], [5.206, 4.535, 9.701], [8.834, 0.556, 5.682], [7.969, 8.126, 1.859], [3.873, 10.29, 4.507], [7.916, 2.77, 1.501], [0.062, 0.585, 0.763]], "Si": [[0.394, 9.822, 0.894], [4.561, 7.183, 7.231], [0.566, 5.97, 8.218], [5.569, 3.265, 8.727], [4.754, 0.822, 4.629], [10.647, 8.913, 5.209], [4.986, 5.026, 0.413], [9.505, 4.043, 9.767], [6.307, 7.846, 4.74]]}}, "run_times": ["melt and quench on the learned potential PET-MAD-S 1.6 (with VASP's single points, to correct its pressure), 6 runs (98 to 101 atoms): 4,155 to 7,763 s each on 4 vCPUs (AMD EPYC, Intel Xeon).", "r²SCAN+rVV10 relaxation in VASP, 6 runs (98 to 101 atoms): 459 to 1,752 s each on 16 vCPUs (AMD EPYC, Intel Xeon).", "r²SCAN response to a field in VASP, 4 runs (98 to 101 atoms): 1,023 to 2,203 s each on 16 vCPUs (AMD EPYC, Intel Xeon).", "r²SCAN+rVV10 force constants in VASP, 4 runs (98 to 101 atoms): 861 to 1,756 s each on 16 vCPUs (AMD EPYC, Intel Xeon).", "r²SCAN+rVV10 elastic constants in VASP, 5 runs (98 to 101 atoms): 1,393 to 2,506 s each on 16 vCPUs (AMD EPYC).", "HSE06 levels in VASP, 4 runs (98 to 101 atoms): 276 to 369 s each on 16 vCPUs (AMD EPYC, Intel Xeon).", "r²SCAN optical spectrum in VASP, 4 runs (98 to 101 atoms): 641 to 1,029 s each on 16 vCPUs (AMD EPYC).", "r²SCAN+rVV10 elastic constants in VASP, with no result: 1,231 s on 16 vCPUs (AMD EPYC)."]}